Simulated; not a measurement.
{"formula": "Nd2B5", "space_group": "C2/c", "property": "magnetic ground state among collinear orders", "method": {"name": "r²SCAN", "program": "our DFT code", "known_error": "On metals with no moment on V to Ni or in an f shell in our tests, it told rightly whether a magnet has a net moment or is an antiferromagnet in 4 of 7, gave moments to 7 of 18 that have no magnetic order, and made weak magnets' moments several times too large. Its competing phases and elements may have used one too. Put on one zero, their energies agreed within 0.13 meV per atom in nine of ten, but about one magnetic run in fifty ended in another state."}, "notes": ["The moments are spins alone, and a site's is that within a sphere whose radius is about 0.4 of its atom's shortest bond.", "A label such as Nd1 counts that element's sites, in the structure's order.", "The polarisation is averaged over about 0.1 eV.", "Nd is calculated as trivalent, with its 4f electrons held in the core, so their moment and levels are left out. Its PAW file is pslibrary's, regenerated with an added f projector that was set by agreement with VASP.", "This is the lowest state found from nine collinear starts."], "caution": "Some of these results are doubtful; see the notes after them.", "values": {"magnetic_order_without_4f_moments": "ferromagnetic", "kind_of_order_is_decided_in_this_method": false, "net_moment_without_4f_moments_μB_per_formula_unit": 0.2, "magnetisation_without_4f_moments_T": 0.025, "site_moments_without_4f_moments_μB": {"Nd1": 0.03}, "spin_polarisation_at_fermi_level_percent_without_4f_moments": 22}, "structure": {"cell": {"a": 15.202, "b": 7.292, "c": 7.33, "beta": 109.47}, "sites": [["Nd", "8f", 0.1183, 0.0627, 0.2217], ["Nd", "8f", 0.1185, 0.4284, 0.5964], ["B", "8f", 0.0429, 0.2447, 0.8507], ["B", "8f", 0.1601, 0.2494, 0.9383], ["B", "8f", 0.2488, 0.2896, 0.1701], ["B", "8f", 0.2493, 0.3424, 0.4072], ["B", "8f", 0.2497, 0.4212, 0.9601]], "relaxed_in": "r²SCAN", "starting_structure": "a calculated one from the Materials Project"}, "ground_state": {"method": "r²SCAN", "program": "our DFT code", "energy_above_hull_meV_per_atom": 0}, "notes_on_the_results": {"notes": ["Its moments are too faint for the states to be ranked, so the kind of order isn't decided.", "Its only moments lie outside the 4f shells of Nd. The real crystal's order would be set by the 4f moments, which are left out.", "Learned potentials relaxed some other structures of this formula and put them higher, and DFT didn't calculate them, so one may still be lower.", "DFT often gives a metal weak moments, outside its 4f shells, that the real one lacks, so this one's may not be real."]}}